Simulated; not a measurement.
{"formula": "CsAgBr6", "space_group": "P-1", "property": "effective masses", "method": {"name": "r²SCAN+rVV10 without spin–orbit coupling or phonons, as the bare bands' conductivity masses, averaged over each edge's carriers at 300 K", "program": "The DFT code and BoltzTraP2 26.3.1"}, "notes": ["A carrier's mass is the harmonic mean over directions.", "The distance to the next band is the least at one k-point, among the states within 0.1 eV of the edge.", "Coordinates of k are in the reciprocal axes of the conventional cell.", "The remaining notes are on the crystal's structure and ground state.", "r²SCAN+rVV10 puts Cu's and Ag's filled d levels too high, so such a compound's gap is typically 1 to 2 eV too narrow, and can close."], "caution": "Some of these results are doubtful; see the notes after them.", "structure": {"cell": {"a": 6.073, "b": 6.944, "c": 7.036, "alpha": 96.92, "beta": 108.57, "gamma": 108.27}, "sites": [["Cs", "1a", 0, 0, 0], ["Ag", "1g", 1, 0.5, 0.5], ["Br", "2i", -0.2519, 0.3941, 0.715], ["Br", "2i", 0.2172, 0.1217, 0.554], ["Br", "2i", 0.3494, 0.7097, 0.8294]], "relaxed_in": "r²SCAN+rVV10", "starting_structure": "a calculated one from the Alexandria database"}, "values": {"electron_mass_mₑ": 0.59, "electron_masses_by_direction_mₑ": {"at 24° from [110]": 0.34, "at 8° from the normal to the ab plane": 0.48, "at 18° from b": 11}, "electron_density_of_states_mass_mₑ": 1.2, "effective_density_of_conduction_states_at_300_K_per_cm3": 3.5e+19, "conduction_bottom_at": "zone-boundary point k = (0, 0.5, −0.5)", "distance_to_the_next_conduction_band_eV": 2.06, "hole_mass_mₑ": 2.2, "hole_masses_by_direction_mₑ": {"at 18° from the normal to the ac plane": 1.4, "at 15° from [101]": 2.8, "at 15° from [10−1]": 3.3}, "hole_density_of_states_mass_mₑ": 4.5, "effective_density_of_valence_states_at_300_K_per_cm3": 2.4e+20, "valence_top_at": "near k = (0.39, 0.01, −0.01)", "distance_to_the_next_valence_band_eV": 0.06}, "ground_state": {"method": "r²SCAN+rVV10", "program": "dft", "energy_above_hull_meV_per_atom": 56, "magnetic_order": "none"}, "notes_on_the_results": {"notes": ["The gap of these bands, 0.28 eV, is well under HSE06's with spin–orbit coupling, 0.85, so their edges may be other states than the real ones, or have other shapes."], "on_the_method": {"known_error": "These bands' gap is far from HSE06's, which our tests don't cover, and a light band's mass can then be off by a factor of two or more."}}, "run_times": {"this_property": ["r²SCAN+rVV10 single point with band energies, 5 runs (8 atoms, 80 k-points): from 7 s to 15 s (both of those: bands at 320 k-points) on 16 vCPUs, summing to 55 s.", "r²SCAN+rVV10 single point with band energies (8 atoms, 80 k-points, bands at 1 k-point): 20 s on 4 vCPUs (Intel Xeon).", "BoltzTraP2, band interpolation and Boltzmann transport (8 atoms, 6 bands, 652 irreducible k-points): 10 s on 4 vCPUs (AMD EPYC).", "Together these used 17 vCPU-minutes."]}}